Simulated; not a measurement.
{"material": "amorphous SiO₂/largely crystalline HfO₂ with an oxide layer of 50% Ag and 50% V", "family": "dipole layers between amorphous silica and largely crystalline hafnia", "design": {"dopant": "Ag", "codopant": "V", "share": 50}, "added_cations_1e14_per_cm2": {"Ag": 3.63, "V": 3.63}, "method": "Learned potentials made this structure. NEP89 quenched the two films, and PET-MAD relaxed them, and then, with every mass set to 25 u, melted the middle of the stack at 5000 K, held it at 3200 K for 4.5 ps, cooled it to 1400 K in 9 ps and then to 100 K, and relaxed it. r²SCAN at 500 eV (PAW, Γ point, dipole correction) then relaxed it for up to 12 steps, towards 0.12 eV/Å. Atoms tagged 0 stayed where the potentials put them, and those tagged 2 moved as one body. The undoped stacks' and crystalline oxides' values were calculated beforehand in the DFT code, with the same PAW files. A threshold shift is the vacuum step of a blank, which is the same stack with a layer of HfO₂, less this stack's.", "check_against_measurements": "This method missed its check: for six elements, differences between mean shifts were 0.32 V off, where 0.25 was allowed and predicting no change gives 0.44. That supports a large change's direction, and not its size. The other quantities are unchecked. No measured shift was compared for Ag. No measured shift was compared for V.", "limits": "There is no silicon channel, gate metal or fixed charge, and the layer was put at the interface by hand. The potentials have no explicit long-range electrostatics. PET-MAD's energies favour large dipoles more than r²SCAN's do, so it probably exaggerates differences between layers. The slab's free faces can set its gap. The melt's height is fixed by an assumed volume for each oxide, which the added thickness mostly repeats.", "note": "This is one small glass. Its step scatters from glass to glass by 0.6 to 1.2 V, depending on the layer, so only the mean of many is a prediction. A state's shares are as the DFT code divides it among the atoms, and another division would give other shares.", "zero_of_the_shifts": "The blank only adds HfO₂ to HfO₂, which should shift nothing, yet its vacuum step lies 0.26 ± 0.05 V from that of the stack with no layer, for an unknown cause. So the zero of these shifts is unsure by about that much, and those from the blank were mostly more negative than the measured ones.", "threshold_shift_of_all_cells_V": {"mean": -0.588, "standard_error": 0.077, "cells": 123, "mean_from_the_stack_with_no_layer": -0.32}, "r2SCAN": {"vacuum_step_hafnia_less_silica_eV": -0.974, "slab_gap_eV": 1.405, "highest_filled_state_shares": {"O": 0.34, "Si": 0.01, "Hf": 0.01, "V": 0.01, "Ag": 0.62}, "lowest_empty_state_shares": {"O": 0.23, "Si": 0.01, "Hf": 0.03, "V": 0.74, "Ag": 0.0}, "threshold_shift_V": -0.849, "largest_force_left_eV_per_angstrom": 0.834, "dopants": {"Ag": {"effective_coordination_number": 2.93, "oxygen_bond_angstrom": 2.264, "share_of_its_oxygens_on_Si": 0.25, "share_of_its_oxygens_on_Hf": 0.67}, "V": {"effective_coordination_number": 3.93, "oxygen_bond_angstrom": 1.729, "share_of_its_oxygens_on_Si": 0.06, "share_of_its_oxygens_on_Hf": 0.81}}, "Si_O_Si_bridges": 44, "oxygens_on_one_Si": 8, "O_O_bonds": 0}, "structure_from_the_learned_potentials": {"cell_angstrom": [10.5, 10.5, 29.0], "elements": "O O Si O O O O O O Si Si Si Si O O Si O Si O O O Si Si O O Si O O Si O O O O Si O Si Si O O Si O O O O O O O O Si O O O Si O O O O Si Si Si Si O Si Si O O O O O Si O O Hf O O Hf O Hf Hf O O O Hf Hf O O Hf O Hf O Hf O O O Hf O Hf O O O O O Hf O O O O O O O O O O O O O O O O Hf O O Hf Hf O O O Hf O O Hf Hf O O O Hf O O Hf Hf O Hf Hf Hf O O O V O O O Ag O V O Ag Ag O O O Ag O V V", "tags": "11001001010010001110111011101010100111100110100101100101011000010011101021212121212121112222221211111221222211121111211111121122221122221221212211111111111111111111", "positions_angstrom": [[9.896, 1.135, 13.834], [4.536, 8.38, 9.841], [0.344, 5.976, 6.075], [9.718, 9.804, 5.264], [4.97, 1.792, 9.791], [4.152, 6.838, 7.762], [7.251, 0.693, 5.148], [6.319, 6.64, 10.676], [0.529, 8.757, 7.383], [6.872, 9.959, 12.543], [0.458, 9.596, 8.755], [3.5, 6.407, 6.335], [4.465, 5.621, 13.198], [6.832, 5.11, 6.625], [0.654, 3.058, 7.807], [5.507, 4.121, 6.494], [6.888, 0.001, 9.59], [9.285, 8.67, 11.016], [7.928, 5.607, 8.992], [6.113, 8.684, 7.768], [2.608, 2.716, 9.49], [4.072, 2.506, 8.651], [7.78, 5.999, 10.535], [4.323, 5.068, 5.878], [0.148, 8.665, 11.939], [1.433, 9.637, 11.49], [3.133, 4.714, 13.082], [5.189, 3.599, 8.002], [1.677, 1.934, 8.333], [5.562, 2.706, 5.622], [8.837, 7.141, 10.98], [8.28, 10.356, 7.351], [6.099, 0.746, 11.904], [6.818, 10.139, 8.035], [4.544, 0.043, 5.232], [0.299, 1.804, 12.675], [2.862, 3.35, 13.904], [5.848, 8.739, 12.24], [9.579, 9.229, 9.535], [5.759, 1.071, 5.785], [3.595, 9.379, 7.382], [4.207, 6.783, 12.083], [7.519, 2.432, 10.495], [9.48, 6.137, 7.005], [1.572, 2.579, 13.316], [8.721, 3.647, 7.356], [3.735, 7.748, 5.373], [1.614, 9.32, 9.885], [0.486, 8.895, 5.748], [9.861, 2.79, 11.784], [8.138, 4.758, 11.478], [1.92, 6.02, 6.553], [4.563, 8.34, 8.186], [7.608, 2.729, 13.136], [1.916, 9.595, 5.304], [3.13, 1.699, 7.494], [0.292, 7.362, 5.179], [5.2, 7.69, 11.174], [6.37, 1.308, 10.408], [8.717, 0.44, 5.88], [3.476, 9.358, 5.754], [0.119, 4.393, 5.597], [10.071, 3.192, 6.591], [8.28, 3.174, 11.746], [9.642, 1.796, 5.878], [0.574, 0.648, 8.379], [2.697, 9.29, 12.38], [0.905, 0.669, 11.662], [4.683, 6.302, 14.71], [8.234, 5.179, 7.492], [8.263, 9.624, 11.79], [5.866, 0.78, 7.381], [6.59, 5.918, 22.325], [7.438, 6.438, 17.231], [4.842, 7.032, 22.034], [8.386, 6.593, 19.18], [6.589, 4.545, 23.797], [8.53, 4.622, 16.627], [1.343, 3.255, 23.425], [0.029, 10.294, 15.981], [3.092, 4.546, 23.796], [7.725, 2.268, 15.824], [8.342, 8.505, 23.421], [8.678, 0.595, 15.267], [1.344, 9.76, 21.838], [3.112, 5.544, 20.153], [6.59, 2.122, 17.699], [9.679, 5.394, 18.121], [3.09, 5.918, 22.323], [3.091, 9.795, 23.797], [10.091, 0.672, 22.321], [10.091, 4.548, 23.798], [3.092, 2.105, 23.852], [6.592, 7.354, 23.85], [0.876, 9.036, 19.913], [1.343, 4.509, 21.841], [4.912, 4.84, 19.57], [8.196, 0.841, 18.033], [4.21, 8.398, 18.99], [10.32, 3.918, 15.872], [6.546, 0.538, 20.198], [8.34, 4.51, 21.842], [8.342, 3.254, 23.425], [10.172, 0.376, 20.21], [10.092, 2.106, 23.849], [3.09, 7.354, 23.848], [4.842, 1.783, 22.035], [10.092, 7.357, 23.849], [2.688, 3.751, 15.48], [9.645, 6.34, 15.685], [5.503, 0.054, 17.765], [8.34, 9.759, 21.837], [7.509, 3.756, 18.125], [7.081, 8.612, 18.895], [1.31, 10.068, 18.303], [3.074, 0.421, 20.204], [8.341, 7.034, 22.034], [4.856, 2.97, 18.776], [6.648, 5.865, 20.066], [3.347, 2.924, 17.14], [4.413, 5.608, 17.792], [5.294, 7.937, 16.586], [6.114, 3.156, 14.345], [6.591, 0.669, 22.325], [5.22, 2.606, 16.248], [5.712, 4.635, 13.042], [10.091, 9.798, 23.791], [1.342, 8.505, 23.421], [4.841, 9.756, 21.84], [1.343, 1.786, 22.034], [8.348, 10.215, 19.622], [1.194, 5.43, 19.143], [4.842, 4.507, 21.839], [6.592, 2.104, 23.851], [6.592, 9.796, 23.796], [4.842, 8.502, 23.423], [10.104, 6.032, 20.29], [8.341, 1.785, 22.033], [3.091, 0.669, 22.325], [3.348, 7.301, 17.588], [1.341, 7.034, 22.032], [4.732, 10.087, 19.77], [10.09, 5.92, 22.325], [4.842, 3.254, 23.423], [1.938, 3.637, 18.45], [7.192, 7.301, 14.602], [9.508, 8.439, 19.447], [6.373, 9.089, 17.356], [1.714, 5.97, 17.113], [1.751, 7.474, 19.041], [7.267, 10.365, 14.042], [2.39, 7.788, 13.965], [2.583, 1.135, 16.621], [1.593, 10.204, 16.65], [4.229, 2.44, 13.777], [3.738, 0.466, 13.106], [0.981, 2.043, 19.485], [6.832, 4.793, 15.408], [2.478, 8.755, 16.264], [1.28, 5.919, 14.3], [9.706, 7.642, 13.873], [7.617, 9.444, 16.348], [6.289, 6.52, 15.641], [0.628, 5.462, 15.729]]}, "structure_after_r2SCAN": {"cell_angstrom": [10.5, 10.5, 29.0], "elements": "O O Si O O O O O O Si Si Si Si O O Si O Si O O O Si Si O O Si O O Si O O O O Si O Si Si O O Si O O O O O O O O Si O O O Si O O O O Si Si Si Si O Si Si O O O O O Si O O Hf O O Hf O Hf Hf O O O Hf Hf O O Hf O Hf O Hf O O O Hf O Hf O O O O O Hf O O O O O O O O O O O O O O O O Hf O O Hf Hf O O O Hf O O Hf Hf O O O Hf O O Hf Hf O Hf Hf Hf O O O V O O O Ag O V O Ag Ag O O O Ag O V V", "tags": "11001001010010001110111011101010100111100110100101100101011000010011101021212121212121112222221211111221222211121111211111121122221122221221212211111111111111111111", "positions_angstrom": [[9.789, 1.075, 13.731], [4.531, 8.424, 9.82], [0.344, 5.976, 6.075], [9.718, 9.804, 5.264], [4.896, 1.717, 9.74], [4.152, 6.838, 7.762], [7.251, 0.693, 5.148], [6.404, 6.764, 10.721], [0.529, 8.757, 7.383], [6.752, 9.939, 12.542], [0.458, 9.596, 8.755], [3.5, 6.407, 6.335], [4.39, 5.486, 12.892], [6.832, 5.11, 6.625], [0.654, 3.058, 7.807], [5.507, 4.121, 6.494], [6.883, -0.016, 9.59], [9.251, 8.653, 11.02], [7.856, 5.607, 8.965], [6.113, 8.684, 7.768], [2.594, 2.738, 9.472], [4.046, 2.512, 8.628], [7.809, 6.02, 10.508], [4.323, 5.068, 5.878], [0.074, 8.67, 11.971], [1.383, 9.552, 11.47], [3.021, 4.636, 12.809], [5.189, 3.599, 8.002], [1.672, 1.935, 8.328], [5.562, 2.706, 5.622], [8.945, 7.1, 10.844], [8.28, 10.356, 7.351], [6.06, 0.753, 11.863], [6.818, 10.139, 8.035], [4.544, 0.043, 5.232], [0.174, 1.707, 12.536], [2.737, 3.269, 13.626], [5.651, 8.772, 12.283], [9.569, 9.311, 9.573], [5.759, 1.071, 5.785], [3.595, 9.379, 7.382], [4.126, 6.689, 11.834], [7.379, 2.488, 10.37], [9.48, 6.137, 7.005], [1.414, 2.552, 13.108], [8.721, 3.647, 7.356], [3.735, 7.748, 5.373], [1.607, 9.239, 9.868], [0.486, 8.895, 5.748], [9.768, 2.634, 11.558], [8.161, 4.755, 11.418], [1.92, 6.02, 6.553], [4.563, 8.34, 8.186], [7.607, 2.688, 12.993], [1.916, 9.595, 5.304], [3.111, 1.709, 7.466], [0.292, 7.362, 5.179], [5.171, 7.711, 11.14], [6.308, 1.293, 10.36], [8.717, 0.44, 5.88], [3.476, 9.358, 5.754], [0.119, 4.393, 5.597], [10.071, 3.192, 6.591], [8.232, 3.155, 11.599], [9.642, 1.796, 5.878], [0.574, 0.648, 8.379], [2.588, 9.123, 12.411], [0.879, 0.589, 11.58], [4.616, 6.126, 14.398], [8.234, 5.179, 7.492], [8.123, 9.465, 11.828], [5.866, 0.78, 7.381], [6.539, 5.92, 21.723], [7.347, 6.378, 16.889], [4.791, 7.034, 21.432], [8.258, 6.455, 18.696], [6.538, 4.547, 23.195], [8.352, 4.344, 16.366], [1.292, 3.256, 22.823], [-0.156, 9.925, 15.691], [3.041, 4.547, 23.194], [7.608, 2.373, 15.624], [8.291, 8.507, 22.819], [8.582, 0.592, 15.228], [1.293, 9.762, 21.236], [3.111, 5.43, 19.551], [6.382, 1.998, 17.422], [9.444, 4.937, 18.031], [3.039, 5.92, 21.721], [3.04, 9.797, 23.195], [10.04, 0.674, 21.719], [10.04, 4.55, 23.196], [3.041, 2.106, 23.25], [6.541, 7.356, 23.248], [0.517, 8.446, 19.516], [1.292, 4.511, 21.239], [4.959, 4.665, 18.982], [8.233, 0.861, 17.42], [4.009, 8.388, 18.405], [10.139, 3.554, 15.672], [6.489, 0.686, 19.514], [8.289, 4.512, 21.24], [8.291, 3.256, 22.823], [10.061, 0.164, 19.656], [10.041, 2.108, 23.247], [3.04, 7.356, 23.246], [4.791, 1.785, 21.433], [10.041, 7.359, 23.247], [2.53, 3.612, 15.211], [9.51, 5.958, 15.542], [5.411, -0.028, 17.171], [8.289, 9.761, 21.235], [6.973, 3.797, 17.885], [6.677, 8.676, 18.612], [1.225, 9.626, 18.012], [3.122, 0.551, 19.617], [8.29, 7.036, 21.432], [4.595, 2.744, 18.381], [6.535, 5.877, 19.594], [3.173, 2.605, 16.791], [4.448, 5.478, 17.265], [5.181, 7.818, 16.114], [6.01, 3.019, 14.07], [6.54, 0.671, 21.723], [5.065, 2.412, 15.91], [5.603, 4.47, 12.7], [10.04, 9.8, 23.189], [1.292, 8.506, 22.819], [4.79, 9.758, 21.238], [1.292, 1.788, 21.432], [8.253, 10.162, 19.008], [1.171, 5.224, 18.733], [4.791, 4.509, 21.237], [6.541, 2.106, 23.249], [6.541, 9.797, 23.194], [4.791, 8.504, 22.822], [10.201, 6.482, 19.731], [8.29, 1.787, 21.432], [3.04, 0.671, 21.723], [3.272, 7.11, 17.11], [1.29, 7.036, 21.431], [4.66, 10.035, 19.19], [10.04, 5.922, 21.723], [4.791, 3.255, 22.821], [1.809, 3.423, 18.051], [7.151, 7.158, 14.246], [9.18, 8.373, 18.608], [6.236, 8.947, 16.943], [1.581, 5.698, 16.717], [1.716, 7.254, 18.518], [7.09, 10.423, 14.039], [1.886, 7.272, 13.382], [2.375, 0.832, 16.272], [1.429, 9.868, 16.359], [4.091, 2.358, 13.48], [3.624, 0.309, 13.138], [0.871, 1.689, 18.834], [6.706, 4.68, 15.093], [2.298, 8.484, 15.813], [0.894, 5.461, 13.871], [9.499, 7.946, 14.379], [7.665, 9.201, 16.151], [6.206, 6.4, 15.284], [0.484, 5.061, 15.407]]}, "run_times": ["melt and quench of 2 cells with the learned potential PET-MAD, 64 runs (164 atoms): 2,254 to 5,257 s each on 4 vCPUs (AMD EPYC, Intel Xeon).", "r²SCAN relaxation, 126 runs (164 atoms): 85 to 1,202 s each on 16 vCPUs (AMD EPYC, Intel Xeon).", "HSE06 single point, 4 runs (164 atoms): 884 to 1,703 s each on 16 vCPUs (Intel Xeon)."]}